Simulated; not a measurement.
{"formula": "YMg2Ag2", "space_group": "P-3m1", "property": "Bader charges", "method": {"name": "r²SCAN, with Bader's analysis of the density", "program": "our DFT code", "known_error": "In our tests on over 100 crystals, our DFT code's and VASP's mean charges of an element differed by 0.01 e in the median, and by about 0.3 e at most, in perchlorates, where our DFT code's match a calculation with all the electrons."}, "notes": ["A Bader charge is not an oxidation state: in a salt it's usually smaller, and in an alloy it also counts how the atoms share the space.", "Our own script averages the atoms' charges, and gives any maximum of the density on a bond between two like atoms of a non-metal or metalloid to those atoms.", "Electrons between the atoms, as in an electride, count as an atom's unless the density has a maximum there."], "values": {"mean_charges_e": {"Y": 1.61, "Mg": 1.37, "Ag": -2.18}, "mean_basin_volumes_Å3": {"Y": 18.2, "Mg": 9.4, "Ag": 39.4}}, "structure": {"cell": {"a": 4.94, "c": 5.481}, "sites": [["Y", "1a", 0, 0, 0], ["Mg", "2d", "1/3", "2/3", 0.3664], ["Ag", "2d", "1/3", "2/3", 0.859]], "relaxed_in": "r²SCAN", "starting_structure": "a calculated one from the Alexandria database"}, "ground_state": {"method": "r²SCAN", "program": "our DFT code", "energy_above_hull_meV_per_atom": 93, "magnetic_order": "none"}, "run_times": {"this_property": ["Our DFT code, r²SCAN single point with Bader charges (5 atoms, 900 k-points): 18 s on 4 vCPUs (Intel Xeon)."]}}